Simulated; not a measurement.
{"formula": "La2Ti2O7", "space_group": "P2_1", "property": "the gap and the moments in HISS, a hybrid with two range separations", "method": {"name": "a middle-range hybrid, starting from the crystal as relaxed in r²SCAN", "program": "dft", "run_in": "HISS", "in_general": "HISS has exact exchange only at middle range (Lucero et al., 2012). Spin–orbit coupling and zero-point motion are left out. Allowing for those, in our tests it usually beat HSE06 in main-group semiconductors above 1.5 eV (tetrahedral ones mostly within 0.3), copper and silver halides, and wide-gap ionic crystals, though there it stays too narrow. Narrower gaps were too wide, and transition-metal oxides' by up to 3 eV. The DFT code gives the levels and the moments, and our own scripts find the band edges among them.", "caveats": ["The authors of HISS fitted its three parameters partly to the band gaps of a small set of solids, and this crystal may have been among them."]}, "notes": ["The DFT code calculated the crystal as relaxed in r²SCAN, with no atom moved, in HISS, which has exact exchange only at middle range, on PBE: at most 36%, where two electrons are 0.8 Å apart, and none where they meet or are far apart."], "structure": {"cell": {"a": 7.784, "b": 5.564, "c": 13.078, "beta": 98.57}, "sites": [["La", "2a", 0.1474, 0, 0.0819], ["La", "2a", 0.2267, 0.5906, 0.4026], ["La", "2a", 0.2792, 0.0963, 0.6148], ["La", "2a", 0.3505, 0.5429, 0.8894], ["Ti", "2a", 0.0318, 0.5845, 0.6193], ["Ti", "2a", 0.0775, 0.0533, 0.8225], ["Ti", "2a", 0.4168, 0.5491, 0.1741], ["Ti", "2a", 0.4726, 0.0858, 0.379], ["O", "2a", 0.0334, 0.3308, 0.5178], ["O", "2a", 0.0297, 0.8959, 0.686], ["O", "2a", 0.0864, 0.7929, 0.9076], ["O", "2a", 0.1033, 0.3861, 0.7266], ["O", "2a", 0.1216, 0.2734, 0.9303], ["O", "2a", 0.1741, 0.6319, 0.1952], ["O", "2a", 0.2233, 0.0508, 0.3924], ["O", "2a", 0.2733, 0.6612, 0.5932], ["O", "2a", 0.3274, 0.0217, 0.8084], ["O", "2a", 0.3834, 0.2782, 0.1028], ["O", "2a", 0.4033, 0.7633, 0.0611], ["O", "2a", 0.4381, 0.4001, 0.3154], ["O", "2a", 0.476, 0.3302, 0.5197], ["O", "2a", 0.4897, 0.8919, 0.2704]], "relaxed_in": "r²SCAN", "starting_structure": "a measured one from the Crystallography Open Database"}, "values": {"band_gap_by_HISS_in_eV": 5.24, "excess_of_the_least_direct_gap_over_the_band_gap_by_HISS_in_eV": 0.01}, "notes_on_the_results": {"notes": ["Band gap (HISS): 5.24 eV, indirect, from a point near k = (0, 0.18, 0) to Γ. At their nearest, the two edges' k-points lie 0.20 Å⁻¹ apart. The least direct gap is 5.25 eV, at Γ. r²SCAN's own gap is 3.31 eV, and its least direct gap is 3.33 eV. Here k is in the reciprocal axes of the conventional cell."]}, "run_times": {"this_calculation": ["HISS single point with band energies (44 atoms, 12 k-points, bands at 7 k-points): 24 min on 16 vCPUs (Intel Xeon)."]}}